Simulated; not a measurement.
{"formula": "Y3BO6", "space_group": "Cmc2_1", "property": "relaxed structure and formation energy", "method": {"name": "r²SCAN", "program": "dft", "known_error": "On oxides and halides in our tests, it missed measured formation enthalpies by 0.07 eV per atom and volumes by 1% on average. Its competing phases and elements may have used any of our builds. Put on one zero, their energies agreed within 0.13 meV per atom in nine of ten, but about one magnetic run in fifty ended in another state."}, "notes": ["A learned potential took the relaxation's first steps, and DFT finished it. No distortion of lower symmetry was looked for, except any that an order of spins or orbitals brings, so the crystal may be unstable against one.", "The hull is built from a list of measured and predicted phases of these elements, in the same method. Most of those were relaxed by a learned potential and then loosely by DFT, which in a few left the potential's cell as it was.", "In our tests the cohesive energies of 22 transition metals missed by 0.4 eV per atom on average, and a compound carries its elements' errors in proportion.", "A label such as Y1 counts that element's sites, in the structure's order.", "The formation energy is relative to hcp Y (ferromagnetic in r²SCAN, unlike the real metal; the moments lower that metal by about 40 meV per Y atom), α-rhombohedral B and O₂ molecules.", "Our list of phases has no other structure of this formula, so none was compared.", "The gap in r²SCAN is typically 20 to 30% too narrow, by our tests."], "values": {"formation_energy_eV_per_atom": -3.548, "energy_above_hull_meV_per_atom": 76, "cohesive_energy_eV_per_atom": 7.11, "band_gap_eV": 4.97, "gap_is_direct": false, "least_direct_gap_eV": 5.01, "density_g_per_cm3": 5.1, "volume_Å3_per_atom": 12.17, "magnetic_order": "none", "dimensions_of_bonding": 3, "is_polar": true, "nearest_neighbours_Å": {"B–O": 1.5, "Y–O": 2.16}, "neighbours": {"Y1 and Y2": "7 O at 2.16 to 2.62 Å", "B": "4 O (1 at 1.50, 2 at 1.51 and 1 at 1.52 Å)", "O1 and O3": "1 B at 1.50 to 1.51 Å and 3 Y at 2.29 to 2.58 Å", "O2": "1 B at 1.52 Å and 4 Y (2 at 2.48 and 2 at 2.62 Å)", "O4": "4 Y (1 at 2.16, 1 at 2.20 and 2 at 2.23 Å)"}, "shortest_distances_of_other_pairs_Å": {"Y–Y": 3.32}, "lowest_mixture_of_other_formulas": [{"formula": "Y2O3", "space_group": "Ia-3", "share_of_atoms": 0.5, "formation_energy_eV_per_atom": -3.871, "structure_is_from": "the Materials Project"}, {"formula": "YBO3", "space_group": "Cmcm", "share_of_atoms": 0.5, "formation_energy_eV_per_atom": -3.377, "structure_is_from": "the Materials Project"}], "energy_above_that_mixture_meV_per_atom": 76}, "structure": {"cell": {"a": 8.702, "b": 10.907, "c": 5.128}, "sites": [["Y", "4a", 0, 0.1056, 0], ["Y", "8b", 0.1909, 0.3914, 0.0447], ["B", "4a", 0, 0.3064, 0.5963], ["O", "4a", 0, 0.2946, 0.3039], ["O", "4a", 0, 0.4368, 0.6981], ["O", "8b", 0.1381, 0.2452, 0.7203], ["O", "8b", 0.1604, 0.0138, 0.2759]], "relaxed_in": "r²SCAN", "before_relaxation": {"source": "a calculated one from the Alexandria database", "space_group": "Cmc2_1", "cell": {"a": 8.79, "b": 11.03, "c": 5.172}, "sites": [["Y", "4a", 0, 0.1048, 0], ["Y", "8b", 0.1911, 0.3908, 0.0468], ["B", "4a", 0, 0.3064, 0.5992], ["O", "4a", 0, 0.2962, 0.3075], ["O", "4a", 0, 0.4356, 0.7043], ["O", "8b", 0.1378, 0.2448, 0.7226], ["O", "8b", 0.1605, 0.014, 0.2769]]}}, "notes_on_the_results": {"notes": ["Through its 7 O, Y1 shares edges with 8 Y and 1 B, and corners with 2 Y and 1 B. Through its 7 O, Y2 shares a face with 1 Y, edges with 5 Y and 1 B, and corners with 5 Y and 3 B. Through its 4 O, B shares edges with 3 Y, and corners with 7 Y.", "No moments survive from a start with parallel spins.", "The band gap is indirect, from the zone-boundary point k = (0, 1, 0) to a point near k = (0, 0.95, 0.22). At their nearest, the two edges' k-points lie 0.27 Å⁻¹ apart. The least direct gap lies at the zone-boundary point k = (0, 1, 0). Here k is in the reciprocal axes of the conventional cell."]}, "run_times": {"relaxation_and_ground_state": ["The learned potential PET-MAD, first guess at the structure, which DFT may not use (20 atoms): 17 s on 4 vCPUs (AMD EPYC).", "r²SCAN single point, 2 runs (20 atoms): 21 s (48 k-points, spin-polarised) and 21 s (180 k-points) on 4 vCPUs (AMD EPYC).", "r²SCAN relaxation (20 atoms, 48 k-points, 5 steps): 11 s on 16 vCPUs (AMD EPYC).", "r²SCAN single point with band energies, 2 runs (20 atoms, 48 k-points): 10 s (bands at 41 k-points) and 13 s (bands at 68 k-points) on 16 vCPUs (AMD EPYC).", "r²SCAN single point with band energies (20 atoms, 48 k-points, bands at 15 k-points): 13 s on 4 vCPUs (AMD EPYC).", "Together these used 14 vCPU-minutes."]}}